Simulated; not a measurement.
{"formula": "KCu(CO3)F", "space_group": "Pmc2_1", "property": "piezoelectric response", "method": {"name": "r²SCAN, from the Berry phases and stresses of strained cells, the Born charges and the vibrations at Γ, at 0 K, with those charges from Berry phases, and with the electronic permittivity in HSE06, in its magnetic order", "program": "dft", "known_error": "In our tests of r²SCAN on three crystals like wurtzite, d₃₃ was 2 to 20% from the measured one, and a soft crystal's coefficients, or those whose electrons' and atoms' parts largely cancel, can be much further off; none of those tests was on a magnet."}, "notes": ["Perturbation theory here doesn't take r²SCAN with spin, so the electronic permittivity, on which k² and g rest in part, is HSE06's. In our tests HSE06's electronic permittivity was 5% below the measured one in MnO, and 7 to 25% below PBEsol+U's in four oxides.", "The coefficients are the independent ones of one domain, in Voigt's notation, with x along a and y in the plane of a and b. e is for a held strain, and d for a free crystal. Both change sign in the inverted crystal.", "The remaining notes are on the crystal's structure and ground state.", "r²SCAN can choose the wrong magnetic order, or give one to a crystal that really has none."], "caution": "The crystal's structure or ground state is in some doubt; see the notes after the results.", "structure": {"cell": {"a": 3.967, "b": 5.055, "c": 8.967}, "sites": [["K", "2a", 0, 0.2074, 0], ["Cu", "2b", 0.5, 0.2924, 0.3453], ["C", "2b", 0.5, 0.2836, 0.6636], ["O", "2b", 0.5, 0.1477, 0.5417], ["O", "2b", 0.5, 0.1679, 0.7884], ["O", "2b", 0.5, 0.4599, 0.1539], ["F", "2a", 0, 0.3115, 0.3503]], "relaxed_in": "r²SCAN", "starting_structure": "a measured one from the Crystallography Open Database"}, "values": {"largest_longitudinal_e_C_per_m2": 0.46, "largest_longitudinal_d_pC_per_N": 7.4, "largest_shear_d_pC_per_N": 13.0, "size_of_hydrostatic_d_pC_per_N": 4.1, "largest_longitudinal_g_mV_m_per_N": 120, "largest_thickness_coupling_k2_percent": 3.8, "largest_shear_thickness_coupling_k2_percent": 6.7, "largest_clamped_film_e31f_C_per_m2": 0.49, "largest_harvesting_figure_GPa": 4.5, "e_C_per_m2": {"e15": -0.04, "e24": 0.39, "e31": 0.03, "e32": 0.46, "e33": -0.1}, "d_pC_per_N": {"d15": -2.1, "d24": 10.7, "d31": -2.2, "d32": 10.0, "d33": -3.7}, "elastic_constants_GPa": {"C11": 112, "C12": 44.1, "C13": 44.1, "C22": 70.3, "C23": 41.3, "C33": 113, "C44": 36.2, "C55": 18.8, "C66": 15.3}}, "ground_state": {"method": "r²SCAN", "program": "dft", "energy_above_hull_meV_per_atom": 0, "magnetic_order": "antiferromagnetic"}, "notes_on_the_results": {"notes": ["The longitudinal e is largest in size along (x, y, z) = (0.00, 0.83, 0.56), at +0.46 C/m². Of that, +0.14 comes from the electrons with the atoms held, and +0.32 from the atoms' shifts, to which the vibration at 171 cm⁻¹ (49% O and 36% K, by kinetic energy) gives +0.17.", "A plate's most nearly longitudinal thickness vibration has a coupling k² of up to 3.8%, with the plate's normal along (x, y, z) = (0.00, 0.89, 0.45). Along it, the static permittivity with the cell held is 6.4, and the stiffness against stretching is 86 GPa. A shear thickness vibration's k² is up to 6.7%, with the normal along b. Its motion is along (x, y, z) = (0.00, 0.00, 1.00), with an e of 0.39 C/m² in size and a stiffness at zero field of 36.2 GPa. The static permittivity along that normal is 6.5.", "In a film that its substrate holds in the plane, the transverse coefficient e₃₁,f, which is the charge on its faces for a stretch in the plane, is up to 0.49 C/m² in size, with the film's normal along c. With that normal, e₃₁,f is +0.49 C/m² for a stretch along (x, y, z) = (0.00, 1.00, 0.00), against +0.07 for one across that. Of the +0.49, +0.24 comes from the electrons with the atoms held, and +0.25 from the atoms' shifts, to which the vibration at 1377 cm⁻¹ (72% C and 28% O, by kinetic energy) gives +0.27. The harvesting figure e₃₁,f²/ε is up to 4.5 GPa, with the normal along c, where the film's relative permittivity is 6.1.", "In size, the largest longitudinal d is 7.4 pC/N, along (x, y, z) = (0.00, 0.85, 0.53). The largest voltage coefficient g of a plate with electrodes on its faces, which is d over the free crystal's permittivity, both along its normal, is 120 mV m/N, along (x, y, z) = (0.00, 0.84, 0.54). The largest shear coefficient of any cut is 13.0 pC/N in size, with the field along (x, y, z) = (0.00, 0.51, 0.86), and the shear in a plane that contains the field. The hydrostatic coefficient, which is the polarisation that an equal pressure on all sides gives, is 4.1 pC/N in size. For a field along the polar axis, in whichever sense gives the larger result, the least of the three principal strain coefficients is −3.7 pC/N.", "For comparison, the crystal was relaxed again and calculated wholly in PBEsol, with a U of 7 eV on Cu. Its volume there is 0.4% smaller. Its gap on the k-mesh is then 1.62 eV. That gives a largest longitudinal e of 0.44 C/m² and d of 6.3 pC/N. That relaxation, and any run in PBEsol with phonons or Berry phases, count in this record's times, but not in its values.", "The remaining notes are on the crystal's structure and ground state.", "Without a U, the gap in r²SCAN of a compound with moments on an open d shell can be several times too narrow."]}, "run_times": {"this_property": ["r²SCAN finite-difference Γ-point phonons with their ground state (28 atoms, 72 k-points, spin-polarised): 9.5 min on 16 vCPUs (AMD EPYC).", "r²SCAN single point with Berry-phase polarisation, 36 runs (28 atoms, spin-polarised): from 22 s (140 k-points) to 2.1 min (200 k-points) on 16 vCPUs (AMD EPYC), summing to 40 min.", "HSE06 single point (28 atoms, 24 k-points, spin-polarised): 73 s on 16 vCPUs (AMD EPYC).", "HSE06 DFPT permittivity and Born charges with their ground state (28 atoms, 24 k-points, further k-points of its own for the field's response, spin-polarised): 5.8 min on 32 vCPUs (AMD EPYC).", "PBEsol+U single point, 2 runs (28 atoms, 45 k-points, spin-polarised): 22 to 24 s each on 4 vCPUs (AMD EPYC).", "PBEsol+U single point (28 atoms, 108 k-points, spin-polarised): 21 s on 16 vCPUs (AMD EPYC).", "PBEsol+U search for the lowest filling of the orbitals (28 atoms, 12 k-points, spin-polarised, light settings): 21 s on 4 vCPUs (AMD EPYC).", "PBEsol+U relaxation (28 atoms, 45 k-points, spin-polarised, 7 steps): 24 s on 16 vCPUs (AMD EPYC).", "PBEsol+U single point with band energies, 3 runs (28 atoms, 108 k-points, spin-polarised): from 23 s (bands at 7 k-points) to 45 s (bands at 56 k-points) on 16 vCPUs (AMD EPYC), summing to 1.7 min.", "PBEsol+U DFPT Γ-point phonons, permittivity and Born charges with their ground state (28 atoms, 54 k-points, further k-points of its own for the field's response, spin-polarised): 3.0 min on 16 vCPUs (AMD EPYC).", "PBEsol+U single point with Berry-phase polarisation, 7 runs (28 atoms, 112 k-points, spin-polarised): 21 to 31 s each on 16 vCPUs (AMD EPYC), summing to 3.0 min.", "Together these used 19 vCPU-hours."]}}